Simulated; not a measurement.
{"formula": "TiPtP", "space_group": "Pnma", "property": "magnetic ground state among collinear orders", "method": {"name": "r²SCAN", "program": "dft", "known_error": "On metals with no moment on V to Ni or in an f shell in our tests, it told rightly whether a magnet has a net moment or is an antiferromagnet in 4 of 7, gave moments to 7 of 18 that have no magnetic order, and made weak magnets' moments several times too large. Its competing phases and elements may have used any of our builds. Put on one zero, their energies agreed within 0.13 meV per atom in nine of ten, but about one magnetic run in fifty ended in another state."}, "notes": ["The moments are spins alone, and a site's is that within a sphere whose radius is about 0.4 of its atom's shortest bond.", "The values with spin–orbit coupling rest on a further run, with no atom moved and the spins started along c. All the others leave it out.", "r²SCAN can give a metal moments that are too large, or that the real one lacks, and can choose the wrong order."], "caution": "Some of these results are doubtful; see the notes after them.", "structure": {"cell": {"a": 6.299, "b": 3.841, "c": 7.204}, "sites": [["Ti", "4c", 0.0323, 0.25, 0.1698], ["Pt", "4c", 0.1481, 0.25, 0.5676], ["P", "4c", 0.244, 0.25, 0.8813]], "relaxed_in": "r²SCAN", "starting_structure": "a calculated one from the Alexandria database"}, "values": {"magnetic_order": "antiferromagnetic", "kind_of_order_is_decided_in_this_method": false, "net_moment_μB_per_formula_unit": 0.0, "site_moments_μB": {"Ti": [0.57, -0.57], "Pt": [0.04, -0.04, 0.0]}, "with_spin_orbit": {"sizes_of_spin_moments_μB": {"Ti": 0.57}}, "without_it_on_the_same_k_points": {"sizes_of_spin_moments_μB": {"Ti": 0.58}}, "list_of_orders": [{"order": "parallel spins", "energy_meV_per_magnetic_atom": 0}, {"order": "the ground state's order (spins opposed in none of the Ti–Ti pairs at 3.15 Å and half at 3.34 Å)", "energy_meV_per_magnetic_atom": 1.1}, {"order": "spins opposed in none of the Ti–Ti pairs at 3.15 Å and all at 3.34 Å", "energy_meV_per_magnetic_atom": 5.6}, {"order": "spins opposed in half of the Ti–Ti pairs at 3.15 Å and half at 3.34 Å", "energy_meV_per_magnetic_atom": 24}, {"order": "spins opposed in all of the Ti–Ti pairs at 3.15 Å and all at 3.34 Å (0.4 μB on Ti)", "energy_meV_per_magnetic_atom": 42}]}, "ground_state": {"method": "r²SCAN", "program": "dft", "energy_above_hull_meV_per_atom": 96}, "notes_on_the_results": {"notes": ["By their coarse meshes of k-points, the list's energies can be several meV off.", "The magnetic order is undecided, since the lowest states are too close to rank with confidence. One of them has a net moment of 0.9 μB per formula unit, and the values are for another. Spins are parallel out to 3.14 Å, and opposed in half of the Ti–Ti pairs at 3.36 Å and in none at 3.84 Å. The spins form (101) layers 1.6 to 3.1 Å apart, two up and two down.", "This is the lowest state found from 14 collinear starts. The list's distances and energies, per Ti, are from rougher runs with fewer k-points, on the structure relaxed from parallel spins. With the two compared states relaxed and with the full k-points, this state lies 0.6 meV per Ti below parallel spins. The list leaves out further states, from +32 up.", "In its magnetic order, a distortion shifts atoms by up to 0.01 Å, which is averaged out in the structure that is given."]}}